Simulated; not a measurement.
{"material": "ZrW₂ on 3C-SiC(110)", "family": "contacts to silicon carbide", "design": {"semiconductor": "3C-SiC", "face": "(110)", "contact": "ZrW2"}, "name": "ZrW₂ on 3C-SiC(110)", "semiconductor": "3C-SiC", "semiconductor_face": "(110)", "contact": "ZrW2", "contact_structure": "relaxed from COD 1540828", "contact_space_group": "Fd-3m", "spin": "none, so any magnetic order is left out", "terminating_element": null, "segregated_element": null, "method": "Periodic cells of alternating semiconductor and contact, each with two interfaces and its own orientation of the contact, which takes the strain. The learned potential PET-MAD chose each cell's endings and arrangement. Our DFT code then relaxed all but the semiconductor's middle in r²SCAN (PAW, 480 eV). A barrier joins r²SCAN's Fermi level to the bulk's HSE06 band edges through the electrostatic potential in that middle, with spin–orbit coupling in the valence edge. It and the interface energy are means of the cell's two interfaces. The interface energy is against the bulk semiconductor and the strained contact, whose strain energy is the learned potential's, at the chemical potentials given, which are in the middle of any range that is left free, and against the pure element for any added atoms. That with no reservoir has each cell at the potentials that favour it least, of those that the two crystals allow. A relaxation has settled once its forces are under 0.12 eV/Å and the next step promises under 0.03 eV, or once they are under 0.35 eV/Å and two steps have gained under 0.03 eV.", "check_against_measurements": {"summary": "This method failed its comparison with measurements on such contacts. Against 8 published barriers of cleanly laid or reacted contacts on bare 6H-SiC, it was 0.39 eV off (root mean square), and 0.18 eV too high on average. Seven more, on oxygen-covered 3C-SiC, were 0.71 eV too low. Over all 15, the difference between two contacts was 0.51 eV off, which is worse than the 0.41 eV of predicting none, and had the right sign in only 12 of 23 pairs that differ by 0.2 eV or more. Most compounds, and interface energies, are unchecked. The calculated gaps are 0.11 to 0.14 eV under the measured ones in Hara's thesis (Kyoto University). So these values are this method's, and aren't known to be a real contact's.", "properties": {}}, "notes": ["with one cell, the barrier is that of the arrangement found, and another search could give a different one", "every interface is clean and at 0 K; the search lets the outer 3 to 4 Å of each crystal mix, which for a reactive metal can take up most or all of the contact, as that may be only 11 Å thick", "the search is short and can miss the lowest arrangement, and the barriers have no image lowering or band bending", "the k-mesh is shifted to leave out the zone's centre, so states at a band's very edge aren't sampled; a negative barrier means that the Fermi level lies in the band, and its size is rough", "VASP supplied the band edges' small steps from the k-mesh to the true extrema, and the spin–orbit shift"], "electron_barrier_eV": 0.73, "hole_barrier_eV": 1.49, "hse06_band_gap_eV": 2.22, "interface_energy_J_per_m2": 1.73, "interface_energy_with_no_reservoir_J_per_m2": 1.86, "values_are": "means over the cells", "cells_without_a_result": 0, "barrier_standard_error_eV": 0.27, "barrier_standard_error_is": "from the 0.27 eV by which such a contact's cells usually scatter", "chemical_potentials_against_the_elements_eV": {"Si": -0.36, "C": -0.36, "Zr": -0.21, "W": -0.1}, "cells": [{"contact_face": "(110)", "contact_strains_percent": [-1.2, -1.2], "area_angstrom2": 40.2, "formula": "C38Si37W21Zr12", "electron_barrier_eV": 0.73, "hole_barrier_eV": 1.49, "interface_energy_J_per_m2": 1.73, "rough_electron_barriers_at_the_semiconductors_upper_and_lower_faces_from_the_field_in_its_middle_eV": [0.83, 0.63], "k_mesh": [6, 4, 1], "largest_force_eV_per_angstrom": 0.047, "relaxation_settled": true, "thickest_mixed_layer_angstrom": 0.5, "contact_atoms": 33, "contact_atoms_over_3.6_angstrom_from_the_semiconductors": 20, "structure_from_the_learned_potential": {"lattice_angstrom": [[3.079, 4.354, 0.0], [-6.157, 4.354, 0.0], [1.444, -2.656, 34.568]], "species": ["Zr", "Zr", "W", "W", "W", "W", "W", "Zr", "Zr", "W", "C", "Si", "C", "Si", "C", "Si", "Si", "C", "Si", "Si", "C", "C", "Si", "C", "Si", "C", "Si", "C", "Si", "C", "Si", "C", "Si", "C", "Si", "C", "Si", "C", "Si", "C", "Si", "C", "Si", "C", "Si", "C", "Si", "C", "Si", "C", "Si", "C", "Si", "C", "Si", "C", "Si", "C", "Si", "C", "Si", "C", "Si", "C", "Si", "C", "Si", "C", "Si", "C", "C", "C", "Si", "Si", "Si", "C", "C", "Si", "C", "C", "Si", "Si", "C", "C", "W", "Zr", "Zr", "Si", "W", "W", "Zr", "W", "Zr", "W", "W", "W", "Zr", "Zr", "W", "W", "W", "W", "Zr", "Zr", "W", "W", "W", "W"], "cartesian_positions_angstrom": [[0.034, 4.665, -13.03], [-3.015, 3.576, -13.009], [-3.025, 8.465, -12.991], [-4.568, 6.293, -12.954], [-0.706, 1.978, -11.66], [-2.279, 6.254, -11.638], [0.062, 6.312, -10.434], [1.546, 3.707, -10.407], [-4.579, 4.543, -10.304], [-1.443, 4.156, -10.183], [-3.055, 3.283, -8.57], [-1.626, 6.482, -8.545], [-3.08, 7.677, -8.497], [-1.46, 2.095, -8.471], [-0.025, 3.291, -8.461], [1.535, 2.217, -8.335], [-3.065, 4.317, -6.973], [-1.556, 5.446, -6.944], [-0.013, 4.367, -6.947], [0.0, -0.013, -6.937], [1.543, 5.425, -6.911], [-4.607, 5.411, -6.887], [-1.546, 6.53, -5.392], [-3.079, 3.258, -5.409], [-4.616, 6.538, -5.367], [-3.078, 7.62, -5.389], [-1.535, 2.18, -5.383], [-0.001, 3.273, -5.395], [-3.079, 4.354, -3.848], [-1.539, 5.442, -3.848], [-6.157, 4.354, -3.848], [-4.618, 5.442, -3.848], [0.0, 4.354, -3.848], [-1.539, 1.088, -3.848], [-1.539, 6.531, -2.309], [-3.079, 3.265, -2.309], [-4.618, 6.531, -2.309], [-3.079, 7.619, -2.309], [-1.539, 2.177, -2.309], [0.0, 3.265, -2.309], [-3.079, 4.354, -0.77], [-1.539, 5.442, -0.77], [-6.157, 4.354, -0.77], [-4.618, 5.442, -0.77], [0.0, 4.354, -0.77], [-1.539, 1.088, -0.77], [-1.539, 6.531, 0.77], [-3.079, 3.265, 0.77], [-4.618, 6.531, 0.77], [-3.079, 7.619, 0.77], [-1.539, 2.177, 0.77], [0.0, 3.265, 0.77], [-3.079, 4.354, 2.309], [-1.539, 5.442, 2.309], [-6.157, 4.354, 2.309], [-4.618, 5.442, 2.309], [0.0, 4.354, 2.309], [-1.539, 1.088, 2.309], [-1.539, 6.531, 3.848], [-3.079, 3.265, 3.848], [-4.618, 6.531, 3.848], [-3.079, 7.619, 3.848], [-1.539, 2.177, 3.848], [0.0, 3.265, 3.848], [-3.072, 4.357, 5.399], [-1.534, 5.447, 5.386], [-6.162, 4.358, 5.386], [-4.616, 5.439, 5.381], [-0.001, 4.35, 5.39], [-1.546, 1.092, 5.389], [-3.082, 7.604, 6.907], [-0.008, 3.237, 6.918], [-1.542, 6.55, 6.927], [1.537, 2.172, 6.935], [-1.535, 2.148, 6.977], [-3.067, 3.26, 6.974], [-1.532, 5.467, 8.407], [-0.022, 4.368, 8.413], [-4.644, 5.452, 8.428], [1.548, 5.377, 8.433], [-3.099, 4.473, 8.426], [-6.128, 4.341, 8.436], [-2.998, 7.799, 10.082], [-0.112, 3.679, 10.143], [-1.583, 5.801, 10.492], [-4.633, 6.316, 10.543], [1.471, 5.304, 10.677], [-3.12, 3.588, 10.892], [-2.35, 7.959, 11.99], [-0.816, 3.648, 12.004], [-3.128, 5.276, 13.349], [-0.033, 1.457, 13.365], [-0.044, 6.34, 13.383], [1.499, 3.634, 13.434], [-0.814, 3.636, 14.762], [-2.347, 7.986, 14.754], [1.495, 5.272, 16.112], [-4.66, 6.352, 16.106], [-3.124, 3.637, 16.102], [-1.584, 5.811, 16.106], [-2.352, 7.989, 17.472], [-0.816, 3.639, 17.476], [-3.126, 5.267, 18.839], [-0.045, 6.358, 18.845], [1.493, 3.639, 18.837], [-0.047, 1.46, 18.838], [-0.817, 3.639, 20.205], [-2.353, 7.99, 20.2]]}, "structure_relaxed_in_r2scan": {"lattice_angstrom": [[3.079, 4.354, 0.0], [-6.157, 4.354, 0.0], [1.444, -2.666, 34.564]], "species": ["Zr", "Zr", "W", "W", "W", "W", "W", "Zr", "Zr", "W", "C", "Si", "C", "Si", "C", "Si", "Si", "C", "Si", "Si", "C", "C", "Si", "C", "Si", "C", "Si", "C", "Si", "C", "Si", "C", "Si", "C", "Si", "C", "Si", "C", "Si", "C", "Si", "C", "Si", "C", "Si", "C", "Si", "C", "Si", "C", "Si", "C", "Si", "C", "Si", "C", "Si", "C", "Si", "C", "Si", "C", "Si", "C", "Si", "C", "Si", "C", "Si", "C", "C", "C", "Si", "Si", "Si", "C", "C", "Si", "C", "C", "Si", "Si", "C", "C", "W", "Zr", "Zr", "Si", "W", "W", "Zr", "W", "Zr", "W", "W", "W", "Zr", "Zr", "W", "W", "W", "W", "Zr", "Zr", "W", "W", "W", "W"], "cartesian_positions_angstrom": [[0.028, 4.685, -13.01], [-3.008, 3.568, -12.99], [-3.031, 8.484, -12.978], [-4.568, 6.315, -12.956], [-0.701, 1.985, -11.636], [-2.267, 6.285, -11.64], [0.066, 6.349, -10.429], [1.577, 3.714, -10.373], [-4.538, 4.548, -10.311], [-1.424, 4.167, -10.203], [-3.039, 3.338, -8.623], [-1.619, 6.477, -8.548], [-3.072, 7.671, -8.499], [-1.457, 2.101, -8.463], [-0.02, 3.285, -8.469], [1.529, 2.165, -8.359], [-3.064, 4.333, -6.976], [-1.547, 5.452, -6.942], [-0.014, 4.361, -6.951], [0.003, -0.018, -6.937], [1.54, 5.422, -6.915], [-4.61, 5.409, -6.873], [-1.546, 6.533, -5.393], [-3.076, 3.26, -5.412], [-4.617, 6.537, -5.365], [-3.081, 7.619, -5.384], [-1.536, 2.178, -5.387], [-0.002, 3.27, -5.394], [-3.079, 4.354, -3.848], [-1.539, 5.442, -3.848], [-6.157, 4.354, -3.848], [-4.618, 5.442, -3.848], [0.0, 4.354, -3.848], [-1.539, 1.088, -3.848], [-1.539, 6.531, -2.309], [-3.079, 3.265, -2.309], [-4.618, 6.531, -2.309], [-3.079, 7.619, -2.309], [-1.539, 2.177, -2.309], [0.0, 3.265, -2.309], [-3.079, 4.354, -0.77], [-1.539, 5.442, -0.77], [-6.157, 4.354, -0.77], [-4.618, 5.442, -0.77], [0.0, 4.354, -0.77], [-1.539, 1.088, -0.77], [-1.539, 6.531, 0.77], [-3.079, 3.265, 0.77], [-4.618, 6.531, 0.77], [-3.079, 7.619, 0.77], [-1.539, 2.177, 0.77], [0.0, 3.265, 0.77], [-3.079, 4.354, 2.309], [-1.539, 5.442, 2.309], [-6.157, 4.354, 2.309], [-4.618, 5.442, 2.309], [0.0, 4.354, 2.309], [-1.539, 1.088, 2.309], [-1.539, 6.531, 3.848], [-3.079, 3.265, 3.848], [-4.618, 6.531, 3.848], [-3.079, 7.619, 3.848], [-1.539, 2.177, 3.848], [0.0, 3.265, 3.848], [-3.075, 4.358, 5.398], [-1.533, 5.443, 5.384], [-6.162, 4.358, 5.381], [-4.618, 5.439, 5.383], [0.003, 4.355, 5.386], [-1.543, 1.096, 5.388], [-3.08, 7.599, 6.901], [-0.001, 3.245, 6.923], [-1.546, 6.547, 6.915], [1.538, 2.173, 6.928], [-1.532, 2.161, 6.964], [-3.072, 3.254, 6.971], [-1.542, 5.456, 8.399], [-0.014, 4.395, 8.396], [-4.644, 5.444, 8.43], [1.564, 5.393, 8.42], [-3.104, 4.45, 8.446], [-6.132, 4.344, 8.412], [-3.003, 7.794, 10.079], [-0.117, 3.736, 10.151], [-1.609, 5.863, 10.474], [-4.616, 6.363, 10.521], [1.461, 5.319, 10.659], [-3.123, 3.627, 10.94], [-2.377, 8.015, 12.002], [-0.794, 3.67, 12.008], [-3.123, 5.287, 13.338], [-0.044, 1.474, 13.379], [-0.056, 6.357, 13.367], [1.495, 3.644, 13.433], [-0.834, 3.651, 14.745], [-2.336, 7.987, 14.742], [1.49, 5.272, 16.121], [-4.669, 6.363, 16.112], [-3.128, 3.642, 16.101], [-1.586, 5.818, 16.103], [-2.353, 7.992, 17.481], [-0.826, 3.646, 17.482], [-3.132, 5.272, 18.841], [-0.046, 6.358, 18.847], [1.49, 3.638, 18.835], [-0.052, 1.465, 18.839], [-0.826, 3.646, 20.198], [-2.351, 7.995, 20.199]]}}], "notes_on_the_results": {"notes": ["the search could add or remove atoms at the chemical potentials given, as if from a reservoir, and the interface energy includes what that gained; had the two crystals been their only source, with pure elements left over, the same cells would give 1.86 J/m², or less if those elements reacted in turn"]}, "run_times": ["structure search with the learned potential PET-MAD (108 atoms): 800 s on 16 vCPUs (AMD EPYC).", "r²SCAN relaxation in our DFT code (108 atoms): 91 s on 16 vCPUs (AMD EPYC).", "r²SCAN single point in our DFT code (108 atoms): 153 s on 16 vCPUs (AMD EPYC)."]}